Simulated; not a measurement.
{"formula": "CaAu2SnGe", "space_group": "P4/nmm", "property": "optical response and colour of a metal", "method": {"name": "r²SCAN", "program": "dft", "known_error": "In our tests on 21 metals, its reflectance near 633 nm missed the measured one by 4 percentage points in the median, but by 19 to 28 in copper, TiN and AuAl₂, and in an earlier test by 38 in VN."}, "notes": ["The spectrum is that of independent particles, without local fields or spin–orbit coupling. The free electrons' damping isn't calculated, but taken as 0.1 eV. The transitions between bands are smeared by 0.1 eV, and their lifetimes, which would smooth peaks and dips, are left out.", "A reflectance is a flat surface's at normal incidence, and the colour is that of its mirror reflection in daylight. They and ε are means over polarisations. The film is free-standing and has that mean ε, and the sunlight is AM1.5G. The sphere is far smaller than the wavelength, and a value for a range is a mean over photon energy. The dip is the lowest clear local minimum from 390 to 750 nm, and its place is only rough.", "r²SCAN puts the filled d bands of Au too high, so any transitions from them begin too low, in a true metal by some tenths of an eV.", "The lowest plasmon is taken as the first energy at which ε₁ rises through zero with an ε₂ under 2, or under 5 if that zero is sharp. The strongest peak of energy loss can lie far higher. Over 8 eV ε₁ often grazes zero, so the plasmon can be many eV wide, and another zero could have counted. Its energy hasn't been tested against measurement."], "values": {"unscreened_plasma_energy_of_free_electrons_eV": 5.54, "least_unscreened_plasma_energy_over_polarisations_eV": 5.42, "polarisation_of_plasmon_and_onset": "none, as they are those of the mean ε", "lowest_plasmon_eV": 12.72, "interband_onset_eV": null, "reflectance_percent": {"450 nm": 50, "550 nm": 44, "633 nm": 43, "650 nm": 46}, "permittivity_at_633_nm": {"ε1": -0.82, "ε2": 10}, "dip_in_reflectance": {"wavelength_nm": 600, "reflectance_percent": 40}, "interband_ε2": {"0.5 eV": 54, "0.75 eV": 26, "1 eV": 15, "1.25 eV": 17, "1.5 eV": 16, "2 eV": 9.9, "3 eV": 16, "5 eV": 6.1}, "plasmonic_quality_−ε1/ε2_at_633_nm": 0.08, "colour_CIELAB": {"L*": 72, "a*": 0, "b*": -7, "C*": 7}, "sunlight_absorbed_by_an_opaque_piece_percent": 39, "daylight_through_a_10_nm_film_percent": 33, "width_of_hyperbolic_range_eV": 0.0, "absorption_of_a_small_sphere_in_water_um2_per_um3": {"400 to 700 nm": 17, "700 to 1350 nm": 7.4}, "mean_interband_ε2_from_800_to_2500_nm": 23}, "structure": {"origin_choice": 2, "cell": {"a": 4.445, "c": 11.243}, "sites": [["Ca", "2c", 0.25, 0.25, 0.2219], ["Au", "2a", 0.75, 0.25, 0], ["Au", "2c", 0.25, 0.25, 0.6563], ["Sn", "2b", 0.75, 0.25, 0.5], ["Ge", "2c", 0.25, 0.25, 0.8754]], "relaxed_in": "r²SCAN", "starting_structure": "a calculated one from the Open Quantum Materials Database"}, "ground_state": {"method": "r²SCAN", "program": "dft", "energy_above_hull_meV_per_atom": 39, "magnetic_order": "none"}, "notes_on_the_results": {"notes": ["The free electrons' plasma energy is 5.54 eV (5.4 across c and 5.8 along c). The mean ε₁ first rises through zero at 1.99 eV, but with an ε₂ of 10 that is too damped to count as a plasmon. The lowest zero that is sharp, or has little loss, is the plasmon at 12.72 eV.", "Up to 8 eV, the mean ε₂ of the transitions between bands has local peaks of 22 at 1.4 eV and 16 at 2.6 eV. It is already over 1 at 0.3 eV, the lowest energy that is looked at, so no onset is given. A clear window, in which it stays under 1 just above the plasmon, is looked for only where the plasmon lies under 5 eV.", "At 633 nm, by axis, ε is −1.7 + 12i across c and 0.99 + 6.6i along c. Depending on the polarisation, it reflects 49% across c and 33% along c, a contrast of 16 points.", "Between 0.5 and 5 eV, a small sphere of it in water absorbs with its most prominent peak at 1.83 eV, where its cross-section for each volume is 20 μm² per μm³ and ε is −2.2 + 6.6i for the polarisation that absorbs most. By 5 eV that cross-section has risen further, to 79. The sphere's plasmon needs ε₁ near −3.5 and a small ε₂.", "From 2.49 eV to 2.78 eV, ε₁ is negative for one polarisation and positive for another, and that is the widest of several such stretches. But to count as hyperbolic it has to be larger in size than ε₂ in both, and no such range is 0.05 eV wide. Within that stretch it comes nearest at 2.60 eV, where ε is −0.75 + 15i across c and 3.8 + 18i along c."]}, "run_times": {"this_property": ["r²SCAN single point with independent-particle optics (10 atoms, 256 k-points, 128-point k-mesh for the optics, 151 bands, k·p interpolation between the k-points): 2.2 min on 4 vCPUs (AMD EPYC)."]}}